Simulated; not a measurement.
{"formula": "K2CuUCl8", "space_group": "P2/m", "property": "band gap", "method": {"name": "HSE06, without phonons or spin–orbit coupling", "program": "dft", "known_error": "We have no test on such magnets, and in our tests on four magnetic dioxides of actinides HSE06 missed the measured gap by 0.3 eV on average."}, "notes": ["The least direct gap is taken within one spin.", "HSE06 with spin–orbit coupling isn't set up here for magnets.", "Spin–orbit coupling, which is left out, splits a partly filled f shell, and may change this gap markedly.", "Coordinates of k are in the reciprocal axes of the conventional cell.", "The remaining notes are on the crystal's structure and ground state.", "r²SCAN binds monovalent Cu in halides too weakly against divalent Cu and the metal, by 0.3 to 0.5 eV for each Cu atom in our tests against measurement. So it makes the real CuCl, CuBr and CuI unstable, and halides with less Cu too stable.", "The ground state's moments on uranium are the spins alone, without the orbital moments that spin–orbit coupling brings. The real moments on uranium, and their order, may be quite different, or they may vanish.", "The ground state's two gaps alone don't show whether spin–orbit coupling has inverted the bands.", "r²SCAN+U can choose the wrong magnetic order, or give one to a crystal that really has none."], "caution": "The crystal's structure or ground state is in some doubt; see the notes after the results.", "values": {"band_gap_eV": 1.18, "gap_type": "indirect, but nearly direct", "valence_top_at": "zone-boundary point k = (0, 0.5, 0.5)", "conduction_bottom_at": "zone-boundary point k = (0.5, 0, 0)", "least_direct_gap_eV": 1.19, "least_direct_gap_at": "zone-boundary point k = (0, 0.5, 0.5)", "band_gap_with_spin_orbit_eV": null, "sizes_of_the_largest_moments_within_atomic_spheres_μB": {"U": 1.09}}, "structure": {"cell": {"a": 6.448, "b": 9.509, "c": 6.425, "beta": 97.61}, "sites": [["K", "2i", 0, 0.2289, 0], ["Cu", "1g", 0.5, 0, 0.5], ["U", "1h", 0.5, 0.5, 0.5], ["Cl", "2m", 0.2223, 0, 0.2831], ["Cl", "2n", 0.148, 0.5, 0.2615], ["Cl", "4o", 0.3707, 0.3034, 0.7197]], "relaxed_in": "r²SCAN+U (U = 1 eV on uranium)", "starting_structure": "a calculated one from the Alexandria database"}, "ground_state": {"method": "r²SCAN+U", "program": "dft", "energy_above_hull_meV_per_atom": 76, "band_gap_eV": 0.19, "band_gap_with_spin_orbit_eV": 0.14, "magnetic_order": "ferromagnetic", "kind_of_order_is_decided_in_this_method": false}, "notes_on_the_results": {"notes": ["Both edges belong to the majority spin.", "The remaining notes are on the crystal's structure and ground state.", "The magnetic order is undecided, since the lowest states are too close to rank with confidence."]}, "run_times": {"this_property": ["HSE06 single point with band energies, 3 runs (12 atoms, 24 k-points, spin-polarised): from 4.9 min (bands at 4 k-points) to 8.7 min (bands at 5 k-points) on 16 vCPUs (Intel Xeon), summing to 20 min.", "PBEsol+U single point, 2 runs (12 atoms, 8 k-points, spin-polarised): 18 to 33 s each on 4 vCPUs (Intel Xeon).", "PBEsol+U search for the lowest filling of the orbitals (12 atoms, 8 k-points, spin-polarised, light settings): 3.1 min on 4 vCPUs (Intel Xeon).", "Together these used 5.6 vCPU-hours."]}}